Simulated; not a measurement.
{"material": "amorphous SiO₂/largely crystalline HfO₂ with an oxide layer of 50% Gd and 50% Ho", "family": "dipole layers between amorphous silica and largely crystalline hafnia", "design": {"dopant": "Ho", "codopant": "Gd", "share": 50}, "added_cations_1e14_per_cm2": {"Gd": 3.63, "Ho": 3.63}, "method": "Learned potentials made this structure. NEP89 quenched the two films, and PET-MAD relaxed them, and then, with every mass set to 25 u, melted the middle of the stack at 5000 K, held it at 3200 K for 4.5 ps, cooled it to 1400 K in 9 ps and then to 100 K, and relaxed it. r²SCAN in VASP at 420 eV (PAW, Γ point, dipole correction) then relaxed it for up to 12 steps, towards 0.12 eV/Å. Atoms tagged 0 stayed where the potentials put them, and those tagged 2 moved as one body. A threshold shift is the vacuum step of a blank, which is the same stack with a layer of HfO₂, less this stack's. The learned potential is poor for open 4f shells, so it melted Y in place of Gd, and only the DFT relaxation tells the two apart. There Gd is trivalent, with its 4f electrons held in the core, so their levels are left out of the gap. The learned potential is poor for open 4f shells, so it melted Y in place of Ho, and only the DFT relaxation tells the two apart. There Ho is trivalent, with its 4f electrons held in the core, so their levels are left out of the gap. Our DFT code has no PAW file of Eu, Gd or Yb with 4f in the core, so VASP calculated these cells. The undoped ones are our DFT code's.", "check_against_measurements": "This method missed its check: for six elements, differences between mean shifts were 0.32 V off, where 0.25 was allowed and predicting no change gives 0.44. That supports a large change's direction, and not its size. The other quantities are unchecked. Measured with Gd alone, in other stacks: about −0.35 V from a cap of unknown dose, though +0.11 V without the gate's silicon overlayer (Caraveo-Frescas et al., Applied Physics Letters, 2012). No measured shift was compared for Ho.", "limits": "There is no silicon channel, gate metal or fixed charge, and the layer was put at the interface by hand. The potentials have no explicit long-range electrostatics. PET-MAD's energies favour large dipoles more than r²SCAN's do, so it probably exaggerates differences between layers. The slab's free faces can set its gap. The melt's height is fixed by an assumed volume for each oxide, which the added thickness mostly repeats.", "note": "This is one small glass. Its step scatters from glass to glass by 0.6 to 1.2 V, depending on the layer, so only the mean of many is a prediction. A state's shares are of its weight inside VASP's PAW spheres, and another division would give other shares.", "caution": "Some of these results are doubtful; see the notes after them.", "zero_of_the_shifts": "The blank only adds HfO₂ to HfO₂, which should shift nothing, yet its vacuum step lies 0.26 ± 0.05 V from that of the stack with no layer, for an unknown cause. So the zero of these shifts is unsure by about that much, and those from the blank were mostly more negative than the measured ones.", "threshold_shift_of_all_cells_V": {"mean": -0.358, "standard_error": 0.07, "cells": 127, "mean_from_the_stack_with_no_layer": -0.099}, "r2SCAN": {"vacuum_step_hafnia_less_silica_eV": -1.195, "slab_gap_eV": 3.969, "highest_filled_state_shares": {"O": 0.9, "Si": 0.0, "Hf": 0.03, "Gd": 0.04, "Ho": 0.04}, "lowest_empty_state_shares": {"O": 0.15, "Si": 0.0, "Hf": 0.85, "Gd": 0.0, "Ho": 0.0}, "threshold_shift_V": -0.298, "largest_force_left_eV_per_angstrom": 0.242, "dopants": {"Gd": {"effective_coordination_number": 5.38, "oxygen_bond_angstrom": 2.277, "share_of_its_oxygens_on_Si": 0.21, "share_of_its_oxygens_on_Hf": 0.68}, "Ho": {"effective_coordination_number": 4.64, "oxygen_bond_angstrom": 2.192, "share_of_its_oxygens_on_Si": 0.21, "share_of_its_oxygens_on_Hf": 0.63}}, "Si_O_Si_bridges": 45, "oxygens_on_one_Si": 6, "O_O_bonds": 0}, "HSE06_on_that_structure": {"slab_gap_eV": 5.009}, "structure_from_the_learned_potentials": {"cell_angstrom": [10.5, 10.5, 29.0], "elements": "O Si Si O O Si Si O O Si O O Si O O O O O Si O O O O O O O O O Si O O Si O O O Si Si O O O Si O O O Si O O Si O O Si Si Si O Si O O O O Si O O Si Si Si O Si Si O O O O Hf Hf O Hf Hf O O O Hf Hf O O O O O O O O O O Hf O O O Hf Hf Hf O O O O O O Hf O Hf O O O O O O O O O Hf Hf Hf O O O Hf O O O Hf O O Hf Hf Hf O O Hf O O Hf O O Hf O Hf O O Gd Gd Ho O Ho O O O Ho O O O O Ho O Gd O Gd", "tags": "10001011111010010011000010101010111011110000100001011100011010100010011012111211221212221212222112122111222112121122222121111112121121222211112211111111111111111111", "positions_angstrom": [[10.147, 0.115, 9.835], [2.773, 7.508, 6.013], [5.548, 6.995, 6.817], [3.584, 1.217, 7.758], [2.716, 0.866, 10.22], [3.217, 6.475, 8.523], [10.028, 5.196, 10.604], [2.713, 2.752, 12.018], [4.896, 10.166, 9.576], [5.995, 7.737, 12.361], [7.593, 2.593, 9.205], [2.497, 7.604, 7.612], [2.287, 1.206, 11.729], [8.548, 8.969, 5.855], [0.393, 4.509, 6.591], [10.32, 9.195, 12.026], [6.854, 7.806, 7.329], [10.115, 5.268, 8.954], [4.04, 1.007, 9.283], [5.994, 8.634, 13.702], [9.142, 8.653, 8.425], [6.147, 5.694, 6.055], [2.276, 0.732, 5.625], [8.913, 0.657, 7.392], [0.736, 4.339, 11.292], [10.33, 0.14, 5.247], [0.683, 1.208, 11.969], [8.212, 4.478, 7.298], [9.984, 0.205, 11.471], [4.796, 1.503, 5.475], [8.619, 4.671, 11.148], [2.027, 4.667, 6.545], [3.091, 6.576, 10.1], [10.382, 0.168, 16.07], [4.932, 2.276, 9.805], [0.05, 9.358, 8.845], [6.099, 3.312, 9.34], [2.864, 0.279, 12.926], [4.37, 7.45, 12.317], [1.928, 7.705, 12.12], [6.69, 4.342, 6.756], [7.545, 0.778, 5.131], [4.416, 7.71, 5.86], [2.776, 3.269, 6.135], [6.206, 10.117, 10.572], [5.593, 3.934, 7.898], [2.401, 5.958, 5.577], [9.656, 5.201, 7.407], [9.346, 6.672, 6.796], [6.466, 8.58, 11.051], [8.824, 0.057, 5.86], [1.863, 4.079, 12.452], [0.56, 7.986, 11.297], [0.944, 8.387, 9.769], [1.202, 10.078, 5.953], [2.55, 5.073, 8.033], [4.798, 6.534, 8.177], [10.148, 6.685, 11.221], [6.801, 6.35, 12.253], [6.364, 1.635, 5.888], [6.155, 4.455, 10.48], [6.475, 1.238, 7.471], [7.126, 4.827, 11.766], [3.366, 1.736, 6.242], [7.773, 1.135, 8.454], [0.888, 9.844, 7.543], [3.11, 6.686, 11.684], [8.456, 7.984, 7.121], [6.737, 3.186, 5.643], [2.968, 5.269, 12.398], [7.445, 0.044, 9.599], [1.851, 8.677, 5.359], [4.672, 3.038, 19.761], [4.616, 2.094, 23.443], [1.086, 4.546, 18.169], [8.237, 3.146, 19.624], [0.965, 8.806, 19.678], [2.865, 0.945, 23.867], [10.416, 6.291, 16.284], [3.853, 2.469, 14.459], [2.863, 10.011, 22.34], [6.368, 10.01, 22.338], [7.955, 9.882, 18.122], [4.616, 3.347, 21.861], [2.82, 4.595, 20.221], [6.368, 8.637, 23.808], [9.866, 8.636, 23.819], [8.127, 8.599, 21.856], [8.906, 8.66, 14.755], [2.864, 6.198, 23.868], [6.367, 9.55, 20.145], [4.616, 0.622, 22.052], [9.863, 4.756, 22.344], [8.115, 5.874, 22.048], [6.367, 0.945, 23.866], [2.866, 9.518, 20.264], [8.34, 8.589, 19.704], [4.615, 7.344, 23.44], [2.922, 5.688, 18.418], [1.108, 8.598, 21.856], [8.118, 3.349, 21.859], [2.857, 2.053, 19.548], [7.774, 7.071, 18.618], [6.411, 1.859, 19.99], [1.115, 0.625, 22.051], [2.862, 4.758, 22.346], [4.614, 5.872, 22.053], [1.141, 3.22, 19.742], [6.425, 4.415, 20.133], [6.367, 3.386, 23.814], [4.638, 9.9, 18.185], [8.118, 0.625, 22.048], [2.881, 5.301, 16.414], [9.944, 7.432, 20.194], [1.115, 3.347, 21.864], [2.862, 8.637, 23.808], [6.366, 6.196, 23.867], [8.118, 2.092, 23.441], [6.366, 4.758, 22.343], [3.032, 0.764, 17.698], [4.617, 8.597, 21.856], [4.496, 4.354, 18.309], [4.6, 6.918, 18.799], [6.373, 0.57, 18.488], [10.11, 8.652, 17.935], [10.093, 3.211, 15.859], [10.074, 2.064, 19.23], [8.117, 7.344, 23.439], [1.827, 7.266, 18.788], [9.861, 3.384, 23.818], [9.796, 0.375, 17.945], [0.928, 4.62, 15.976], [1.112, 7.345, 23.44], [4.903, 1.892, 17.804], [9.862, 6.193, 23.868], [9.866, 10.006, 22.341], [9.866, 0.941, 23.869], [1.113, 5.873, 22.052], [4.552, 8.635, 19.726], [1.616, 8.327, 14.89], [6.902, 1.45, 14.774], [10.433, 8.464, 15.857], [2.866, 3.387, 23.819], [1.115, 2.091, 23.446], [5.956, 0.463, 11.918], [1.318, 10.49, 18.422], [1.783, 1.562, 14.828], [6.392, 5.53, 18.135], [3.394, 9.064, 14.175], [6.292, 4.448, 16.202], [5.526, 2.174, 13.176], [1.356, 3.943, 13.985], [3.067, 0.015, 15.824], [8.319, 4.406, 18.103], [9.843, 6.069, 18.531], [6.849, 3.833, 12.974], [9.874, 4.427, 20.248], [7.94, 1.821, 17.836], [2.276, 2.423, 16.741], [7.942, 3.063, 15.969], [9.798, 10.036, 20.176], [7.684, 10.126, 13.832], [8.668, 0.638, 12.204], [4.306, 3.558, 16.204]]}, "structure_after_r2SCAN": {"cell_angstrom": [10.5, 10.5, 29.0], "elements": "O Si Si O O Si Si O O Si O O Si O O O O O Si O O O O O O O O O Si O O Si O O O Si Si O O O Si O O O Si O O Si O O Si Si Si O Si O O O O Si O O Si Si Si O Si Si O O O O Hf Hf O Hf Hf O O O Hf Hf O O O O O O O O O O Hf O O O Hf Hf Hf O O O O O O Hf O Hf O O O O O O O O O Hf Hf Hf O O O Hf O O O Hf O O Hf Hf Hf O O Hf O O Hf O O Hf O Hf O O Gd Gd Ho O Ho O O O Ho O O O O Ho O Gd O Gd", "tags": "10001011111010010011000010101010111011110000100001011100011010100010011012111211221212221212222112122111222112121122222121111112121121222211112211111111111111111111", "positions_angstrom": [[10.123, 0.143, 9.787], [2.773, 7.508, 6.013], [5.548, 6.995, 6.817], [3.584, 1.217, 7.758], [2.743, 0.693, 10.144], [3.217, 6.475, 8.523], [10.049, 5.277, 10.586], [2.747, 2.769, 11.698], [4.924, 10.007, 9.414], [6.069, 7.659, 12.277], [7.611, 2.582, 9.2], [2.497, 7.604, 7.612], [2.286, 1.218, 11.593], [8.548, 8.969, 5.855], [0.393, 4.509, 6.591], [10.347, 9.29, 12.01], [6.854, 7.806, 7.329], [10.115, 5.268, 8.954], [4.076, 0.882, 9.237], [6.21, 8.537, 13.629], [9.142, 8.653, 8.425], [6.147, 5.694, 6.055], [2.276, 0.732, 5.625], [8.913, 0.657, 7.392], [0.83, 4.526, 11.254], [10.33, 0.14, 5.247], [0.671, 1.315, 11.841], [8.212, 4.478, 7.298], [9.974, 0.289, 11.411], [4.796, 1.503, 5.475], [8.667, 4.66, 11.082], [2.027, 4.667, 6.545], [3.095, 6.634, 10.084], [10.657, 0.101, 15.647], [4.984, 2.137, 9.768], [0.05, 9.358, 8.845], [6.086, 3.245, 9.331], [2.762, 0.274, 12.809], [4.406, 7.57, 12.234], [1.87, 7.612, 12.111], [6.69, 4.342, 6.756], [7.545, 0.778, 5.131], [4.416, 7.71, 5.86], [2.776, 3.269, 6.135], [6.205, 9.937, 10.448], [5.593, 3.934, 7.898], [2.401, 5.958, 5.577], [9.656, 5.201, 7.407], [9.346, 6.672, 6.796], [6.562, 8.406, 10.911], [8.824, 0.057, 5.86], [2.035, 4.1, 12.278], [0.535, 8.017, 11.305], [0.95, 8.414, 9.783], [1.202, 10.078, 5.953], [2.55, 5.073, 8.033], [4.798, 6.534, 8.177], [10.027, 6.782, 11.188], [6.752, 6.207, 12.263], [6.364, 1.635, 5.888], [6.161, 4.29, 10.563], [6.475, 1.238, 7.471], [7.207, 4.723, 11.768], [3.366, 1.736, 6.242], [7.773, 1.135, 8.454], [0.888, 9.844, 7.543], [3.146, 6.735, 11.664], [8.456, 7.984, 7.121], [6.737, 3.186, 5.643], [3.163, 5.272, 12.301], [7.448, 0.013, 9.567], [1.851, 8.677, 5.359], [5.075, 3.131, 19.325], [5.004, 2.146, 22.994], [1.459, 4.58, 17.85], [8.619, 3.204, 19.201], [1.34, 8.858, 19.26], [3.253, 0.998, 23.418], [10.782, 6.235, 16.02], [4.225, 2.372, 14.034], [3.251, 10.064, 21.891], [6.756, 10.062, 21.889], [8.318, 9.945, 17.679], [5.004, 3.399, 21.413], [3.205, 4.656, 19.801], [6.756, 8.69, 23.359], [10.254, 8.688, 23.371], [8.515, 8.651, 21.408], [9.302, 8.321, 14.563], [3.252, 6.25, 23.42], [6.756, 9.63, 19.705], [5.004, 0.675, 21.604], [10.251, 4.809, 21.895], [8.503, 5.927, 21.6], [6.755, 0.997, 23.418], [3.256, 9.578, 19.8], [8.724, 8.658, 19.275], [5.003, 7.397, 22.991], [3.286, 5.749, 18.018], [1.496, 8.651, 21.408], [8.506, 3.401, 21.411], [3.249, 2.11, 19.209], [8.187, 7.119, 18.243], [6.794, 1.927, 19.566], [1.503, 0.678, 21.602], [3.25, 4.81, 21.898], [5.002, 5.924, 21.605], [1.535, 3.233, 19.352], [6.799, 4.479, 19.692], [6.755, 3.439, 23.366], [5.028, 9.99, 17.776], [8.506, 0.678, 21.599], [3.166, 5.317, 16.033], [10.315, 7.518, 19.82], [1.502, 3.4, 21.415], [3.249, 8.69, 23.359], [6.753, 6.249, 23.418], [8.506, 2.145, 22.993], [6.753, 4.811, 21.895], [3.407, 0.858, 17.41], [5.005, 8.649, 21.408], [4.85, 4.439, 17.88], [4.928, 7.03, 18.314], [6.752, 0.656, 18.054], [10.46, 8.709, 17.594], [10.484, 3.008, 15.635], [10.449, 2.12, 18.844], [8.505, 7.397, 22.991], [2.122, 7.286, 18.37], [10.249, 3.437, 23.369], [10.14, 0.447, 17.556], [1.255, 4.535, 15.766], [1.5, 7.398, 22.992], [5.257, 1.986, 17.444], [10.25, 6.245, 23.42], [10.254, 10.059, 21.893], [10.253, 0.994, 23.42], [1.501, 5.926, 21.604], [4.949, 8.713, 19.288], [2.114, 8.242, 14.768], [7.237, 1.27, 14.746], [10.873, 8.329, 15.62], [3.253, 3.44, 23.37], [1.503, 2.144, 22.997], [5.838, 0.204, 11.806], [1.65, 10.566, 18.006], [1.79, 1.531, 14.65], [6.764, 5.614, 17.657], [3.723, 9.246, 13.992], [6.673, 4.433, 15.804], [5.989, 1.917, 13.044], [1.602, 3.874, 13.813], [3.329, 0.107, 15.582], [8.711, 4.455, 17.688], [10.216, 6.088, 18.234], [7.152, 3.703, 12.983], [10.246, 4.471, 19.839], [8.335, 1.888, 17.466], [2.607, 2.515, 16.463], [8.296, 3.07, 15.579], [10.17, 10.105, 19.74], [8.05, 9.862, 13.862], [8.639, 0.675, 12.162], [4.639, 3.6, 15.72]]}, "notes_on_the_results": {"known_limit": "Where our DFT code holds a lanthanide's 4f shell in the core, it uses pslibrary's PAW files with an added f projector. That projector was set by agreement with VASP, so a repeat in VASP isn't wholly independent. "}, "run_times": ["melt and quench of 2 cells with the learned potential PET-MAD, 64 runs (164 atoms): 2,110 to 5,670 s each on 4 vCPUs (AMD EPYC, Intel Xeon).", "r²SCAN relaxation in VASP, 128 runs (164 atoms): 1,532 to 10,243 s each on 16 vCPUs (AMD EPYC, Intel Xeon).", "HSE06 single point in VASP, 4 runs (164 atoms): 1,679 to 2,540 s each on 16 vCPUs (AMD EPYC, Intel Xeon)."]}